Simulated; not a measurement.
{"property": "capture of carriers at a defect's level", "host": "β-Si₃N₄", "formula": "Si3N4", "space_group": "P6_3/m", "defect": "Sb on a site of N", "symbol": "Sb_N", "level": "(-3/-4)", "lies_on": "site 2 of N's 2 kinds (3 Si at a mean 1.74 Å in the crystal)", "series": ["Capture at the levels of Sb_N in β-Si₃N₄", "Capture at the (-3/-4) level of Sb_N in β-Si₃N₄, alone and with a neighbouring defect", "Capture at the (-3/-4) level of defects on a site of N in β-Si₃N₄", "Capture at the (-3/-4) level of Sb on an anion's site, in several hosts"], "method": "Every value is calculated by DFT, and not measured, in our plane-wave PAW DFT code. Each is under its method's name: the screened hybrid HSE06; DD-r²SCAN, which is r²SCAN with a share of 1/ε∞ = 0.248 of unscreened exact exchange; the middle-range hybrid HISS; or plain r²SCAN, whose gap is too narrow. The cell has 168 sites, on r²SCAN's lattice, with one mean-value k-point and smooth cutoffs centred on 480 eV (HSE06 and HISS) and 510 eV (DD-r²SCAN and r²SCAN). Each charge's start came from a search of many sites, shapes and spins in r²SCAN and HSE06. HSE06 relaxed those starts. To find two states that a downhill path joins, one charge's structure is then given the other charge and relaxed. Each method relaxed both states at those spins, and followed each along the line through the minima, with closed shells kept unpolarised. Lower electronic states were searched for at both minima's structures, and not at the other points. The points take a looser SCF tolerance than the default, which moved a test's energy by under 0.2 meV. Where the carrier leaves its orbital on the defect, the difference of the two curves is extended as a straight line. Levels have Kumagai and Oba's correction (Phys. Rev. B 89, 195205), and count from that method's own band edges. The ions beyond the cell are added, as a second vibration that a point charge displaces, to the relaxation energies, Huang–Rhys factors, light, barriers and cross-sections. Cross-sections follow Alkauskas, Yan and Van de Walle (Phys. Rev. B 90, 075202), on each method's anharmonic curves. All take HSE06's electron–phonon coupling with the bands within 26 meV of the edge, uncorrected for the cell's charge, and a point charge's Sommerfeld factor at HSE06's harmonic mean mass. That analysis is by our own code. There is no spin–orbit coupling, dispersion term, vibrational entropy or narrowing of the gap by vibrations.", "lab_check": {"result": "This kind missed most of the marks that were set before it was compared with measurements. Only its levels passed. The figures are HSE06's, mostly for Si, Ge and GaN, and no gate oxide or silicon nitride was checked.", "levels": "Passed in HSE06 and DD-r²SCAN, and missed in the other two. 55 of 57 were found, and missed by 0.13 eV on average (10% of the gap), and by up to 0.67. DD-r²SCAN's missed by 0.13, HISS's by 0.18 and r²SCAN's by 0.28. Differences within a host missed by 0.14 eV, which is 90% of their mean size, though those over 0.2 eV had the right sign in 93% of pairs. The only three in oxides (Ga₂O₃ and ZnO) were all about 0.4 eV too shallow (34 to 71% of their depth). HSE06's gaps of GaN and AlN are 8% too narrow, and the other hybrids' 5 to 16% too wide. Oxides' gaps may be further off.", "relaxation_energies": "Missed. 20 were too large by 0.17 eV on average (53% of the measured mean), as an offset and not a factor, and the other hybrids' were larger still. In GaN about 0.07 eV of that comes from how the measured ones are defined. Changes within a host were good to 28%, and those over 0.1 eV had the right sign in 96% of pairs. Ten phonon energies were 37% too low, largely as they leave out the ions beyond the cell.", "light": "Missed. All 16 energies were too low, by 0.45 eV on average (17%; DD-r²SCAN's missed by 12% and HISS's by 11%) and by up to 1.3 in ZnO, though changes over 0.2 eV within a host all had the right sign. Ten widths in GaN were within 11% on average, but their order was unreliable.", "cross_sections": "Missed badly. 30 of 44 got a value. The 16 that release under three times their relaxation energy were off by a median factor of 10, and by up to 10⁵. The other 14 were off by a median factor of about 6,000, and by up to 10¹⁰ or more, nearly all too low, as were all 7 at attractive centres.", "barriers": "Missed. The cross-sections' own had a value for only 11, which missed by 0.02 eV on average, or as much as their size. Of the 16 classical barriers on the curves, 8 were under 0.1 eV, and the rest were 0.12 to 2.3 eV. So a high barrier or a small cross-section here doesn't show that the real capture is slow."}, "known_error": "A random sample, of 69 levels of 25 defects, was repeated in HSE06 in a cell about twice as large, at one k-point. In gaps over 2 eV the levels moved by 0.3% of the gap on average, the relaxation energies by 1.5% of their mean and the barriers by 5% of theirs. In narrower gaps those were 1.3%, 7% and 27%, the last mostly in a few cases. Cross-sections typically moved under twofold, but at worst by over 10⁵ (in Ge). By the later, fuller set of those repeats, about one in nine distances between the minima, and one in seven Huang–Rhys factors, moved by 10% or more. Searching 26 crossings in all coordinates changed their barriers by about 20% of their mean, and lowered 5 by over 0.1 eV. In a small cell, VASP's HSE06 repeated 172 sums of the two relaxation energies to 0.3% of their mean in the wider gaps, and to 0.5% in the narrower. In one more it ended in another electronic state, and was 55% higher. A barrier that rests on an extended curve is rough. Searching 47 defects again, with three times the random moves, found a state that was over 0.1 eV lower at 5 of their 154 stable charges (3%), all in oxides.", "definitions": "Q is the mass-weighted distance along the straight line from the higher charge's minimum (x = 0) to the lower's (x = 1). A charge's relaxation energy is its energy at the other's structure above its own minimum. Its phonon energy is from the cell's curvature along Q about that minimum, and its Huang–Rhys factor counts the phonons in its relaxation. A barrier on the curves is the least classical energy at which the two states meet, with the carrier at its band's edge. Tunnelling or a crossing off the line can make a real activation energy far lower, and a repulsive centre's field adds to it. Marcus's is (released − λ)²/4λ, for the mean relaxation energy λ, where the two are within twofold. A capture is inverted if it releases more than the final charge's relaxation energy. Light's energies are vertical ones, between the level and that band's edge. They're given where they lie in the gap and both charges keep the carrier on the defect, and don't show that it glows. A width is at half height, for a Gaussian. It takes one vibration along the line for all those in the cell, and so is narrower than they would give wherever soft and stiff ones both take part. A cross-section is for direct capture by many phonons alone, into one final structure, and is the coefficient over √(3kT/m), with the density-of-states mass. It leaves out capture through excited or hydrogen-like states, other vibrations, Auger capture and light, so a real one can be far larger. The carrier is taken to be in its band, though many oxides trap holes by themselves. A host's atom between the sites, with an empty site beside it, has sometimes just swung aside by about 1 Å, with its bonds whole. A small v is a vacancy.", "notes_with_values_in_HSE06_unless_they_name_another_method": ["Some of these results are doubtful; see the notes after them."], "band_gap_eV": {"HSE06": 5.77, "DD-r²SCAN": 6.95, "HISS": 6.62, "r²SCAN": 4.99}, "level_above_valence_band_eV": {"HSE06": 5.05, "DD-r²SCAN": 5.75, "HISS": 5.73, "r²SCAN": 4.46}, "distance_between_the_minima_u½Å": {"HSE06": 3.77, "DD-r²SCAN": 4.03, "HISS": 3.88, "r²SCAN": 4.08}, "longest_move_of_an_atom_Å": {"HSE06": 0.28, "DD-r²SCAN": 0.31, "HISS": 0.29, "r²SCAN": 0.31}, "part_of_each_relaxation_energy_from_ions_beyond_the_cell_eV": 0.21, "states": [{"charge": -3, "net_spin_μB": 1, "structure_in_HSE06": "One Sb lies between the sites, with 5 Si at 2.40 to 3.03 Å and 6 N at 2.76 to 3.04 Å. A 3-fold site of N is empty, 2.09 Å from the Sb. Of the host's other atoms, these have drawn together: Si–Si from 3.05 to 2.40 Å and N–Si from 3.11 to 2.01 Å. Of the host's other atoms, these have drawn apart: Si–N from 1.74 to 2.77 Å.", "relaxation_energy_eV": {"HSE06": 0.84, "DD-r²SCAN": 0.91, "HISS": 0.96, "r²SCAN": 0.8}, "phonon_energy_meV": {"HSE06": 19, "DD-r²SCAN": 19, "HISS": 21, "r²SCAN": 18}, "Huang_Rhys_factor": {"HSE06": 34.0, "DD-r²SCAN": 38.0, "HISS": 38.0, "r²SCAN": 35.0}}, {"charge": -4, "net_spin_μB": 0, "structure_in_HSE06": "One Sb lies between the sites, with 4 Si at 2.43 to 2.75 Å and 5 N at 2.86 to 2.98 Å. A 3-fold site of N is empty, 2.24 Å from the Sb. Of the host's other atoms, these have drawn together: Si–Si from 3.05 to 2.39 Å and N–Si from 3.11 to 1.85 Å. Of the host's other atoms, these have drawn apart: Si–N from 1.74 to 2.76 Å.", "relaxation_energy_eV": {"HSE06": 0.86, "DD-r²SCAN": 0.93, "HISS": 0.94, "r²SCAN": 0.85}, "phonon_energy_meV": {"HSE06": 22, "DD-r²SCAN": 22, "HISS": 23, "r²SCAN": 21}, "Huang_Rhys_factor": {"HSE06": 31.0, "DD-r²SCAN": 34.0, "HISS": 34.0, "r²SCAN": 31.0}}], "electron_capture": {"reaction": "Sb_N(-3) + e⁻ → Sb_N(-4)", "centre": "repulsive", "energy_released_eV": {"HSE06": 0.72, "DD-r²SCAN": 1.2, "HISS": 0.9, "r²SCAN": 0.52}, "barrier_on_the_curves_eV": {"HSE06": 0.01, "DD-r²SCAN": 0.03, "HISS": 0.0, "r²SCAN": 0.03}, "Marcus's_barrier_eV": {"HSE06": 0.01, "DD-r²SCAN": 0.02, "HISS": 0.0, "r²SCAN": 0.03}, "emitted_light_eV": {"DD-r²SCAN": 0.27}, "absorbed_light_that_frees_the_carrier_eV": {"HSE06": 1.56, "DD-r²SCAN": 2.11, "HISS": 1.86, "r²SCAN": 1.32}, "doubts_on_the_cross_section": "A point charge overstates the repulsion of so heavy or weakly screened a carrier.", "direct_multiphonon_cross_section_at_300_K_cm²": {"HSE06": 1.5e-21, "DD-r²SCAN": 1.2e-21, "HISS": 1.9e-21, "r²SCAN": 6.5e-22}, "its_range_among_the_hybrids_in_decades": 0.2, "in_HSE06": {"coupling_eV_per_u½Å": 0.023, "coupling_taken_at": "Sb_N(-4)", "Sommerfeld_factor_at_300_K": 1.1e-07, "coefficient_at_300_K_cm³_per_s": 2e-14, "cross_section_cm²": {"150 K": 1.5e-23, "450 K": 1.2e-20}, "its_activation_energy_near_300_K_eV": 0.15}}, "hole_capture": {"reaction": "Sb_N(-4) + h⁺ → Sb_N(-3)", "centre": "attractive", "energy_released_eV": {"HSE06": 5.05, "DD-r²SCAN": 5.75, "HISS": 5.73, "r²SCAN": 4.46}, "barrier_rests_on_an_extended_curve_in": "HSE06, DD-r²SCAN and HISS", "barrier_on_the_curves_eV": {"HSE06": "over 2.5", "DD-r²SCAN": "over 2.5", "HISS": "over 2.5", "r²SCAN": "over 2.5"}, "Marcus's_barrier_eV": {"HSE06": "over 2.5", "DD-r²SCAN": "over 2.5", "HISS": "over 2.5", "r²SCAN": "over 2.5"}, "emitted_light_eV": {"HSE06": 4.21, "DD-r²SCAN": 4.84, "HISS": 4.76, "r²SCAN": 3.66}, "its_width_at_0_K_eV": {"HSE06": 0.46, "DD-r²SCAN": 0.47, "HISS": 0.48, "r²SCAN": 0.45}, "absorbed_light_that_frees_the_carrier_eV": {"DD-r²SCAN": 6.68}, "doubts_on_the_cross_section": "In HSE06 the capture releases over three times its relaxation energy, where one vibration gives far too little, and other routes usually take over. An attractive centre often captures much faster through its hydrogen-like states.", "direct_multiphonon_cross_section_at_300_K_cm²": {"HSE06": "under 1e-24", "DD-r²SCAN": "under 1e-24", "HISS": "under 1e-24", "r²SCAN": "under 1e-24"}, "in_HSE06": {"coupling_eV_per_u½Å": 0.0021, "coupling_taken_at": "Sb_N(-3)", "Sommerfeld_factor_at_300_K": 82.0}}, "agreement_between_methods": {"the_level_lies": {"in the gap's upper half": "HSE06, DD-r²SCAN, HISS and r²SCAN"}, "the_lower_barrier_on_the_curves_is": {"the electron's": "HSE06, DD-r²SCAN, HISS and r²SCAN"}, "the_electron's_capture_is": {"not inverted": "HSE06, HISS and r²SCAN", "inverted": "DD-r²SCAN"}, "the_hole's_capture_is": {"inverted": "HSE06, DD-r²SCAN, HISS and r²SCAN"}, "range_of_λ_among_the_hybrids_as_percent_of_its_mean": 11}, "atoms_in_HSE06": {"orbital_that_takes_the_carrier": "By Löwdin's projections at x = 0.5 and one k-point, which can make like atoms differ, it has 30% on Sb1 (mostly p), 15% on Si3 (mostly p), 9% on Si1 (mostly p), 7% on N1 (mostly p) and 6% on Si2 (mostly p), and 3% on the half of the atoms that is furthest from the defect.", "bonds_and_near_distances_that_change_most_Å_from_-3_to_-4": ["N2–Si6 2.006 → 1.848", "Si3–Sb1 2.495 → 2.572", "Si1–N4 1.848 → 1.923", "Si6–N5 1.978 → 2.029", "Si4–N1 1.821 → 1.864", "Si5–N3 1.806 → 1.850"], "columns": "atom | place at x = 0, in Å from the defect's middle | move to x = 1, in Å | moments at x = 0 and 1, in μB | Bader charges likewise", "nearest_atoms": ["Sb1 | -0.29 0.94 0.35 | 0.07 0.07 0.27 | 0.25 0.00 | -0.38 -0.70", "Si1 | -0.33 -1.34 -1.66 | 0.02 -0.03 0.11 | 0.10 0.00 | 2.06 2.03", "Si2 | 1.54 -0.14 -0.76 | -0.03 0.07 0.04 | 0.05 0.00 | 1.48 1.43", "Si3 | -0.56 -1.44 1.06 | -0.01 -0.07 -0.05 | 0.14 0.00 | 1.99 1.91", "Si4 | 1.52 2.79 1.14 | -0.01 -0.02 -0.06 | 0.04 0.00 | 3.05 2.95", "N1 | 0.75 3.38 -0.40 | 0.04 0.14 -0.06 | 0.08 0.00 | -2.37 -2.38", "N2 | 2.38 1.34 1.43 | 0.12 0.04 -0.01 | 0.02 0.00 | -2.33 -2.34", "N3 | 0.36 -0.99 2.59 | 0.01 -0.16 -0.02 | 0.01 0.00 | -2.38 -2.36", "N4 | 0.27 -0.90 -3.35 | 0.01 -0.03 0.02 | 0.01 0.00 | -2.39 -2.38", "Si5 | 1.77 0.14 2.52 | -0.09 0.00 -0.12 | 0.01 0.00 | 3.13 2.92", "Si6 | 4.15 2.25 1.17 | -0.03 -0.02 0.00 | 0.00 0.00 | 3.16 3.17", "N5 | 5.77 3.38 1.12 | 0.00 0.02 -0.01 | 0.00 0.00 | -2.35 -2.34"]}, "curves_in_HSE06": {"columns": "x | Q in u½Å | the cell's energy in eV above its own minimum, of Sb_N(-3) | of Sb_N(-4). Brackets mark a point that the curve leaves out, as one charge's electrons are changing their state there or before it, and a dash one that wasn't obtained.", "points": ["-2.19 | -8.25 | 2.740 | –", "-1.53 | -5.78 | 1.349 | (3.197)", "-0.97 | -3.65 | 0.584 | 2.139", "-0.47 | -1.77 | 0.142 | 1.295", "0.00 | 0.00 | 0.000 | 0.649", "0.25 | 0.94 | 0.040 | 0.384", "0.50 | 1.89 | 0.158 | 0.181", "0.75 | 2.83 | 0.355 | 0.049", "1.00 | 3.77 | 0.637 | 0.000", "1.43 | 5.40 | 1.363 | 0.180", "1.77 | 6.68 | 2.206 | 0.638", "2.10 | 7.92 | 3.331 | 1.434", "2.42 | 9.14 | (4.821) | 2.632"]}, "host_crystal": {"primitive_cell_Å": ["0.0000 0.0000 -2.9061", "3.8027 -6.5865 0.0000", "-7.6055 0.0000 0.0000"], "supercell_matrix": [[0, 2, 1], [0, 1, -1], [-4, -1, 0]], "nearest_image_Å": 13.2, "means_over_directions_in_r²SCAN": {"optical_permittivity": 4.02, "static_permittivity": 7.75, "mean_longitudinal_optical_phonon_meV": 130}, "masses_of_one_band_and_valley_in_HSE06": {"electron": {"density_of_states": 0.71, "harmonic_mean": 0.47}, "hole": {"density_of_states": 1.0, "harmonic_mean": 0.96}}}, "notes_on_the_results": {"notes_with_values_in_HSE06_unless_they_name_another_method": ["In Sb_N(-3), Sb has left its site.", "Sb_N(-3) is never the lowest charge (a negative U), by at least 0.09 eV: -2 and -4 are equal at 5.14 eV from the valence band's edge.", "In Sb_N(-4), Sb has left its site.", "In HSE06, DD-r²SCAN, HISS and r²SCAN the charge correction of Sb_N(-4) is large or fits poorly, so the level is less sure."]}, "run_times": ["HSE06 relaxation and search for lower electronic states in our DFT code, 2 runs (168 atoms): 17 to 37 s each on one H200.", "HSE06 relaxation and search for lower electronic states in our DFT code (168 atoms): 23 s on one H100.", "HSE06 in our DFT code: both charges' relaxations, the points of both curves, and the searches for lower electronic states (168 atoms): 180 s on one H200.", "HSE06 relaxation of the perfect supercell, and band edges in the primitive cell, in our DFT code (168 atoms): 27 s on one H200.", "HSE06 electron–phonon couplings with the band edges in our DFT code (168 atoms): 91 s on one H200.", "DD-r²SCAN in our DFT code: both charges' relaxations, the points of both curves, and the searches for lower electronic states (168 atoms): 241 s on one H200.", "DD-r²SCAN relaxation of the perfect supercell, and band edges in the primitive cell, in our DFT code (168 atoms): 17 s on one H200.", "HISS in our DFT code: both charges' relaxations, the points of both curves, and the searches for lower electronic states (168 atoms): 193 s on one H200.", "HISS relaxation of the perfect supercell, and band edges in the primitive cell, in our DFT code (168 atoms): 37 s on one H200.", "r²SCAN in our DFT code: both charges' relaxations, the points of both curves, and the searches for lower electronic states (168 atoms): 460 s on 32 vCPUs (AMD EPYC).", "r²SCAN relaxation of the perfect supercell, and band edges in the primitive cell, in our DFT code (168 atoms): 12 s on 32 vCPUs (AMD EPYC)."]}